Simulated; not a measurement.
{"formula": "CaHf(AsO4)2", "space_group": "C2/m", "property": "band gap under pressure", "method": {"name": "r²SCAN, from cells of slightly less and more volume with the shape and atoms relaxed, at 0 K", "program": "dft", "known_error": "In our tests of r²SCAN on nine mostly stiff crystals without moments, the gap's dE/d ln V was on average 1.0 eV from the measured one and its dE/dP 7 meV per GPa, though a soft crystal's error per GPa can be many times that."}, "notes": ["The slopes leave out spin–orbit coupling, which can change them.", "The remaining notes are on the crystal's structure and ground state.", "The gap in r²SCAN is typically 20 to 30% too narrow, by our tests."], "caution": "Some of these results are doubtful; see the notes after them.", "structure": {"cell": {"a": 8.372, "b": 5.594, "c": 7.188, "beta": 89.81}, "sites": [["Ca", "2a", 0, 0, 0], ["Hf", "2c", 0, 0, 0.5], ["As", "4i", 0.3594, 0, 0.2626], ["O", "4i", 0.2386, 0, 0.4499], ["O", "4i", 0.2726, 0, 0.058], ["O", "8j", 0.0242, 0.2499, 0.7165]], "relaxed_in": "r²SCAN", "starting_structure": "a calculated one, made by putting other elements into a structure from the Materials Project or the Crystallography Open Database and relaxing it with the learned potential PET-OMat"}, "values": {"gap_slope_with_pressure_meV_per_GPa": 12.0, "gap_slope_with_log_volume_eV": -0.63, "least_direct_gap_slope_with_log_volume_eV": -0.49, "hydrostatic_bulk_modulus_GPa": 52.1}, "ground_state": {"method": "r²SCAN", "program": "dft", "energy_above_hull_meV_per_atom": 30, "band_gap_eV": 4.17, "band_gap_with_spin_orbit_eV": 4.17, "magnetic_order": "none"}, "notes_on_the_results": {"notes": ["With 2% less and more volume (steps of 0.02 in ln V), and the shape and atoms relaxed, the pressure changes by +1.08 and −1.01 GPa, which is a bulk modulus of 52.1 GPa. Each 1% of volume changes a by 0.60%, b by 0.05% and c by 0.35%, and the angles too.", "The r²SCAN gap changes by +16 meV when squeezed and by −9 meV when stretched, so dE/d ln V is −0.63 eV and dE/dP is 12.0 meV per GPa. The two sides differ, so that slope is rough.", "The least direct gap changes by +13 meV when squeezed and by −7 meV when stretched, so its dE/d ln V is −0.49 eV and its dE/dP is 9.5 meV per GPa. The two sides differ, so that slope is rough.", "A slope of under 1 eV in the volume is within the method's error, so even its sign is unsure."]}, "run_times": {"this_property": ["r²SCAN relaxation in a fixed cell, 7 runs (12 atoms, 240 k-points): from 10 s (2 steps) to 19 s (5 steps) on 16 vCPUs (AMD EPYC), summing to 1.7 min.", "r²SCAN single point with band energies, 3 runs (12 atoms, bands at 53 k-points): from 14 s to 18 s (both of those: 48 k-points) on 4 vCPUs (AMD EPYC), summing to 47 s.", "Together these used 31 vCPU-minutes."]}}